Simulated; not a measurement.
{"formula": "Sr2AgUS5", "space_group": "Cmc2_1", "property": "Bader charges", "method": {"name": "r²SCAN+rVV10, with Bader's analysis of the density", "program": "our DFT code", "known_error": "In our tests on over 100 crystals, our DFT code's and VASP's mean charges of an element differed by 0.01 e in the median, and by about 0.3 e at most, in perchlorates, where our DFT code's match a calculation with all the electrons."}, "notes": ["Sites are numbered by element in the order of the structure's list, and are given only where an element's atoms differ by 0.05 e or more.", "A Bader charge is not an oxidation state: in a salt it's usually smaller, and in an alloy it also counts how the atoms share the space.", "Our own script averages the atoms' charges, and gives any maximum of the density on a bond between two like atoms of a non-metal or metalloid to those atoms.", "The values leave out spin–orbit coupling.", "The remaining notes are on the crystal's structure and ground state.", "A partly filled 5f shell has several states in r²SCAN, and a calculation can end in one that is up to 0.1 eV per atom above the lowest, with another gap and another ranking of the magnetic orders.", "The ground state's moments on uranium are the spins alone, without the orbital moments that spin–orbit coupling brings. The real moments on uranium, and their order, may be quite different, or they may vanish.", "r²SCAN puts the filled 5f levels of uranium too high and the empty ones too low, so the real gap may be much wider than r²SCAN's.", "With spin–orbit coupling a gap in r²SCAN+rVV10 is usually too narrow, so it needn't be nearer the real one than the gap without.", "r²SCAN+rVV10 can choose the wrong magnetic order, or give one to a crystal that really has none."], "caution": "The crystal's structure or ground state is in some doubt; see the notes after the results.", "values": {"mean_charges_e": {"Ag": 0.35, "Sr": 1.55, "U": 2.13, "S": -1.12}, "charges_of_unlike_sites_e": {"S1": -1.26, "S2": -1.21, "S3": -1.08, "S4": -1.14, "S5": -0.88}, "mean_basin_volumes_Å3": {"Ag": 20.2, "Sr": 19.1, "U": 18.5, "S": 28.2}}, "structure": {"cell": {"a": 4.081, "b": 17.143, "c": 12.458}, "sites": [["Ag", "4a", 0, 0.0571, 0], ["Sr", "4a", 0, 0.381, 0.1314], ["Sr", "4a", 0, 0.4017, 0.7665], ["U", "4a", 0, 0.2897, 0.4261], ["S", "4a", 0, 0.0033, 0.6778], ["S", "4a", 0, 0.1395, 0.4426], ["S", "4a", 0, 0.205, 0.0666], ["S", "4a", 0, 0.2207, 0.7847], ["S", "4a", 0, 0.4337, 0.3849]], "relaxed_in": "r²SCAN+rVV10", "starting_structure": "a calculated one from the Alexandria database"}, "ground_state": {"method": "r²SCAN+rVV10", "program": "our DFT code", "energy_above_hull_meV_per_atom": 13, "magnetic_order": "antiferromagnetic"}, "notes_on_the_results": {"notes": ["The remaining notes are on the crystal's structure and ground state.", "The ground state's band edges weren't searched for again with spin–orbit coupling, so its gap with that may be too wide."]}, "run_times": {"this_property": ["Our DFT code, r²SCAN+rVV10 single point with Bader charges (36 atoms, 72 k-points, spin-polarised): 6.2 min on 16 vCPUs (Intel Xeon)."]}}